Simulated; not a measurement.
{"formula": "SrSc2Pt2", "space_group": "I4/mmm", "property": "plasma frequency and Fermi velocity", "method": {"name": "r²SCAN", "program": "The DFT code and BoltzTraP2 26.3.1", "known_error": "In our tests on 28 metals, its plasma frequencies missed the measured ones by 13% in the median and were mostly too high, most of all in the magnets Fe and FeSn, at 1.7 and 2.6 times the measured."}, "notes": ["BoltzTraP2 interpolated the bands from 161 irreducible k-points. The sums over the Fermi surface are at 300 K, without spin–orbit coupling. The plasma frequency is Drude's, unscreened. All electrons are taken to have one mean free path λ, which isn't calculated. Correlations that make electrons heavier are left out."], "structure": {"cell": {"a": 4.475, "c": 11.643}, "sites": [["Sr", "2a", 0, 0, 0], ["Sc", "4d", 0, 0.5, 0.25], ["Pt", "4e", 0, 0, 0.3825]], "relaxed_in": "r²SCAN", "starting_structure": "a calculated one from the Open Quantum Materials Database"}, "values": {"plasma_frequency_eV": 2.98, "rms_fermi_velocity_1e5_m_per_s": 4.01, "resistivity_times_mean_free_path_1e-16_ohm_m2": 23.8, "lowest_plasma_frequency_eV": 2.91, "highest_plasma_frequency_eV": 3.01, "resistivity_times_mean_free_path_along_best_axis_1e-16_ohm_m2": 22.5, "resistivity_times_mean_free_path_along_worst_axis_1e-16_ohm_m2": 26.9}, "ground_state": {"method": "r²SCAN", "program": "dft", "energy_above_hull_meV_per_atom": 0, "magnetic_order": "none"}, "notes_on_the_results": {"notes": ["The plasma frequency is 3.01 eV in the ab plane and 2.91 along c, with a root mean square of 2.98. On their own k-mesh, these sums have 0.49 states per eV and atom at the Fermi level.", "The resistivity times λ is 22.5 × 10⁻¹⁶ Ω m² in the ab plane and 26.9 along c, with a harmonic mean of 23.8."]}, "run_times": {"this_property": ["r²SCAN single point with band energies, 3 runs (5 atoms, 400 k-points): from 12 s (bands at 87 k-points) to 19 s (bands at 320 k-points) on 4 vCPUs (AMD EPYC), summing to 45 s.", "BoltzTraP2, band interpolation and Boltzmann transport, 2 runs (5 atoms, 3 bands): 3 s (87 irreducible k-points) and 4 s (161 irreducible k-points) on 4 vCPUs (Intel Xeon).", "Together these used 3.5 vCPU-minutes."]}}